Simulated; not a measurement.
{"formula": "AgGe13Si17P", "space_group": "Pm", "property": "plasma frequency and Fermi velocity", "method": {"name": "r²SCAN", "program": "The DFT code and BoltzTraP2 26.3.1", "known_error": "In our tests on 28 metals, its plasma frequencies missed the measured ones by 13% in the median and were mostly too high, most of all in the magnets Fe and FeSn, at 1.7 and 2.6 times the measured."}, "notes": ["BoltzTraP2 interpolated the bands from 613 irreducible k-points. The sums over the Fermi surface are at 300 K, without spin–orbit coupling. The plasma frequency is Drude's, unscreened. All electrons are taken to have one mean free path λ, which isn't calculated. Correlations that make electrons heavier are left out."], "values": {"plasma_frequency_eV": 0.98, "rms_fermi_velocity_1e5_m_per_s": 2.45, "resistivity_times_mean_free_path_1e-16_ohm_m2": 147, "lowest_plasma_frequency_eV": 0.42, "highest_plasma_frequency_eV": 1.39, "resistivity_times_mean_free_path_along_best_axis_1e-16_ohm_m2": 94.4, "resistivity_times_mean_free_path_along_worst_axis_1e-16_ohm_m2": 400}, "structure": {"cell": {"a": 5.601, "b": 3.924, "c": 30.882, "beta": 90.69}, "sites": [["Ag", "1a", -0.018, 0, -0.0035], ["Ge", "1a", 0.016, 0, 0.6246], ["Ge", "1a", 0.0313, 0, 0.8783], ["Ge", "1a", -0.005, 0, 0.1207], ["Ge", "1a", 0.254, 0, 0.436], ["Ge", "1a", 0.2713, 0, 0.69], ["Ge", "1b", 0.4873, 0.5, 0.1857], ["Ge", "1b", 0.5244, 0.5, 0.939], ["Ge", "1b", 0.515, 0.5, 0.4359], ["Ge", "1b", 0.5305, 0.5, 0.6892], ["Ge", "1b", 0.7367, 0.5, 0.1213], ["Ge", "1b", 0.7524, 0.5, 0.2496], ["Ge", "1b", 0.7692, 0.5, 0.5013], ["Ge", "1b", 0.7857, 0.5, 0.7545], ["Si", "1a", 0.0013, 0, 0.372], ["Si", "1a", 0.0189, 0, 0.5007], ["Si", "1a", 0.0347, 0, 0.7544], ["Si", "1a", 0.0027, 0, 0.2487], ["Si", "1a", 0.2394, 0, 0.1859], ["Si", "1a", 0.2549, 0, 0.311], ["Si", "1a", 0.2723, 0, 0.5623], ["Si", "1a", 0.2845, 0, 0.942], ["Si", "1a", 0.2894, 0, 0.8158], ["Si", "1a", 0.2522, 0, 0.0588], ["Si", "1b", 0.513, 0.5, 0.5634], ["Si", "1b", 0.4977, 0.5, 0.3119], ["Si", "1b", 0.4798, 0.5, 0.0583], ["Si", "1b", 0.5295, 0.5, 0.8168], ["Si", "1b", 0.7668, 0.5, 0.6249], ["Si", "1b", 0.7849, 0.5, 0.878], ["Si", "1b", 0.7594, 0.5, 0.3724], ["P", "1b", 0.7342, 0.5, 0.0044]], "relaxed_in": "r²SCAN", "starting_structure": "a calculated one from the Open Quantum Materials Database"}, "ground_state": {"method": "r²SCAN", "program": "dft", "energy_above_hull_meV_per_atom": 62, "magnetic_order": "none"}, "notes_on_the_results": {"notes": ["The plasma frequency is 1.39 eV along b, 0.90 along a and 0.42 along c, with a root mean square of 0.98. On their own k-mesh, these sums have 0.13 states per eV and atom at the Fermi level.", "The resistivity times λ is 94.4 × 10⁻¹⁶ Ω m² along b, 138 along a and 400 along c, with a harmonic mean of 147."]}, "run_times": {"this_property": ["r²SCAN single point with band energies, 7 runs (32 atoms, 60 k-points): from 38 s (bands at 35 k-points) to 3.9 min (bands at 320 k-points) on 16 vCPUs (AMD EPYC), summing to 19 min.", "BoltzTraP2, band interpolation and Boltzmann transport, 4 runs (32 atoms, 7 bands): from 2 s (35 irreducible k-points) to 4 s (613 irreducible k-points) on 4 vCPUs (AMD EPYC), summing to 10 s.", "Together these used 5.0 vCPU-hours."]}}